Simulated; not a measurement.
{"formula": "ZrFeAl", "space_group": "Amm2", "property": "magnetocrystalline anisotropy and orbital moments", "method": {"name": "r²SCAN with spin–orbit coupling, in the projected form, by second variation, summed by tetrahedra, without the spins' canting", "program": "dft", "known_error": "On 20 ferromagnetic metals in our tests, given their measured structures and orders, it had the measured easy direction for 16 and the anisotropy constant within a factor of two for 10, but another order can reverse its sign. r²SCAN has no unique form for spins that can tilt. On 60 random magnets with small cells, in the DFT code but with smearing, older PAW data and coarser k-meshes, the spin–orbit part in its multicollinear form, which we trust less, differed from the projected form's by a median of 21%, and had the other sign for 6."}, "notes": ["In the calculated order, spins are parallel out to 4.48 Å, and opposed in all of the Fe2–Fe3 pairs at 4.49 Å and in none of the Fe1–Fe1 pairs at 5.13 Å. An element's sites are numbered as they come in the structure. The real crystal's pattern can be another.", "The anisotropy is for 0 K, and includes the dipolar energy. We haven't tested the orbital moments against measurements.", "The remaining notes are on the crystal's structure and ground state.", "r²SCAN puts the magnetic metals Cr, Fe and Co too low in energy beside many of their compounds, so one that has been made can seem unstable, most of all where that element is among its competing phases.", "r²SCAN can give a metal moments that are too large, or that the real one lacks, and can choose the wrong order."], "caution": "The crystal's structure or ground state is in some doubt; see the notes after the results.", "structure": {"cell": {"a": 8.466, "b": 5.165, "c": 8.872}, "sites": [["Zr", "4c", 0.1802, 0, 0], ["Zr", "4c", 0.3055, 0, 0.3339], ["Fe", "2a", 0, 0, 0.4983], ["Fe", "2b", 0.5, 0, 0.834], ["Fe", "4d", 0, 0.2403, 0.2557], ["Al", "4c", 0.2419, 0, 0.6733], ["Al", "4e", 0.5, 0.2451, 0.078]], "relaxed_in": "r²SCAN", "starting_structure": "a calculated one from the Materials Project"}, "values": {"anisotropy_constant_MJ_per_m3": 0.25, "anisotropy_energy_meV_per_magnetic_atom": 0.075, "easy_axis": "a", "hard_axis": "b", "direction_is_clear_of_the_k_point_error": true, "spin_magnetisation_T": 0.12, "orbital_moments_μB": {"spins along a": {"Zr1": -0.022, "Zr2": -0.005, "Fe1": 0.054, "Fe2": 0.063, "Fe3": 0.053}, "spins along c": {"Zr1": -0.02, "Zr2": -0.004, "Fe1": 0.052, "Fe2": 0.068, "Fe3": 0.05}}}, "ground_state": {"method": "r²SCAN", "program": "dft", "energy_above_hull_meV_per_atom": 9, "magnetic_order": "ferrimagnetic", "kind_of_order_is_decided_in_this_method": false}, "notes_on_the_results": {"notes": ["Spin–orbit coupling is added to the collinear state by second variation. In r²SCAN the spin moments within atomic spheres are Zr1 −0.55, Zr2 −0.21, Fe1 2.53, Fe2 −2.49, Fe3 2.46 μB. The magnetic atoms are taken to be those of Fe1, Fe2 and Fe3.", "The easiest direction is a. Spins along c cost 0.075 meV per magnetic atom more, and along b, the hardest, 0.090. The barrier between the first two is K = 0.246 MJ/m³, to within about 0.040 from the k-points and how they are summed.", "In meV per magnetic atom, the energy along c less that along a is made of +0.147 from spin–orbit coupling in second variation with smearing, −0.011 from removing the smearing and −0.061 from the dipolar fields between the atoms (without a sample's shape). Half the change in each element's spin–orbit energy is Zr −0.011, Fe +0.152, Al +0.005. That splits what two elements cause together equally between them, and would add up to the first part if second order were exact.", "Orbital moments are means over a site's atoms, projected on orthogonalised (Löwdin) atomic orbitals, in second variation, and positive where parallel to the atom's spin.", "The anisotropy field 2|K|/M would be 5.2 T and the hardness 4.68, but no field, magnetic hardness or energy product is given as a value where μ₀M is under 0.2 T.", "The dipolar part is summed over the spin density of the run without spin–orbit coupling. It leaves out each atom's field on itself, taking an atom to be all the points that lie nearest to it.", "In its projected form, r²SCAN sees the spin density only along the direction that is being tested, so a tilt of the spins away from that direction has no exchange field. Symmetry lets the spins cant when they lie along some of these directions. The projected form leaves out the energy of that canting, which can exceed the whole anisotropy, and reverse its sign.", "The finest k-mesh has 1,440 points. The directions' energies are summed on it by tetrahedra, which have no smearing but converge more slowly with the k-mesh. The density, the spin and orbital moments and the elements' shares have a Gaussian smearing of 0.1 eV. The PAW data and the cutoff, of 561 eV, are the defaults of the DFT code.", "The remaining notes are on the crystal's structure and ground state.", "The magnetic order is undecided, since the lowest states are too close to rank with confidence."]}, "run_times": {"this_property": ["r²SCAN single point (12 atoms, 180 k-points, spin-polarised): 84 s on 4 vCPUs (Intel Xeon).", "NumPy and SciPy, dipolar sum over the spin density: 12 s on 4 vCPUs (Intel Xeon).", "r²SCAN single point with force-theorem magnetic anisotropy, continued from the converged state (12 atoms, 180 k-points, 1,440-point k-mesh for the non-self-consistent bands, spin-polarised): 12 min on 4 vCPUs (Intel Xeon).", "Together these used 56 vCPU-minutes."]}}